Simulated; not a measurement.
{"formula": "AgAlSiTe4", "space_group": "I-4", "property": "dielectric response", "method": {"name": "r²SCAN perturbation theory for the field, and r²SCAN+rVV10 finite displacements for the vibrations, at 0 K", "program": "dft", "known_error": "In our tests against measurements, in r²SCAN, electronic permittivities over 5, in transition metals' compounds, were typically 16% too high (12 crystals), and static ones under 20 in those compounds were 13% off (10, mostly measured at room temperature)."}, "notes": ["In our tests on crystals that have gaps under 1.5 eV and no Pb or Bi, the electronic permittivity was up to 40% off.", "The indices and the reflectance, at normal incidence, hold well below the gap and above the vibrations, and the polarisability is by Clausius and Mossotti's relation. A single permittivity is a mean over directions, and the single index and the reflectance follow from the mean electronic permittivity. The principal indices are listed lowest first, and the birefringence is their spread.", "Tensors have x along a and y in the plane of a and b, and a Born tensor is that of the atom at its site's listed position, with a row for each direction of the field.", "The listed frequencies are harmonic, at Γ and transverse, with each degenerate set given once. Stability away from Γ wasn't calculated.", "The static permittivity is for a cell that keeps its shape, so it leaves out any part from a piezoelectric strain.", "The values leave out spin–orbit coupling.", "The remaining notes are on the crystal's structure and ground state.", "r²SCAN+rVV10 puts Cu's and Ag's filled d levels too high, so such a compound's gap is typically 0.6 to 1.1 eV too narrow, and can close.", "With spin–orbit coupling a gap in r²SCAN+rVV10 is usually too narrow, so it needn't be nearer the real one than the gap without."], "values": {"static_permittivity": 10.4, "electronic_permittivity": 8.69, "ionic_permittivity": 1.76, "refractive_index": 2.95, "principal_refractive_indices": [2.947, 2.947, 2.949], "birefringence": 0.003, "reflectance_below_the_gap": 0.243, "electronic_polarisability_Å3_per_formula_unit": 36.5, "static_permittivity_tensor": [[10.2, 0, 0], [0, 10.2, 0], [0, 0, 10.9]], "electronic_permittivity_tensor": [[8.68, 0, 0], [0, 8.68, 0], [0, 0, 8.7]], "born_charges_e": [{"site": "Ag", "mean": 0.95, "tensor": [[1.07, -0.03, 0], [0.03, 1.07, 0], [0, 0, 0.71]]}, {"site": "Al", "mean": 2.49, "tensor": [[2.41, -0.49, 0], [0.49, 2.41, 0], [0, 0, 2.64]]}, {"site": "Si", "mean": 2.3, "tensor": [[2.19, 0.54, 0], [-0.54, 2.19, 0], [0, 0, 2.52]]}, {"site": "Te", "mean": -1.43, "tensor": [[-1.8, -0.15, -0.47], [-0.14, -1.03, 0.2], [-0.43, 0.47, -1.47]]}], "infrared_active_frequencies_cm-1": [46, 67, 91, 103, 125, 139, 258, 306, 343, 363], "permittivity_that_each_adds": [0.1, 0.04, 0.01, 0.04, 0.2, 0.11, 0.46, 0.45, 0.25, 0.08], "other_optical_frequencies_cm-1": [103, 133, 152], "highest_polar_longitudinal_frequency_cm-1": 369}, "structure": {"cell": {"a": 6.102, "c": 11.409}, "sites": [["Ag", "2a", 0, 0, 0], ["Al", "2c", 0, 0.5, 0.25], ["Si", "2b", 0, 0, 0.5], ["Te", "8g", 0.2169, 0.2472, 0.6352]], "relaxed_in": "r²SCAN+rVV10", "starting_structure": "a calculated one, made by putting other elements into a structure from the Materials Project or the Crystallography Open Database and relaxing it with the learned potential PET-OMat"}, "ground_state": {"method": "r²SCAN+rVV10", "program": "dft", "energy_above_hull_meV_per_atom": 0, "magnetic_order": "none"}, "notes_on_the_results": {"notes": ["Of the 1.76 that the ions add to the mean permittivity, 0.46 comes from the vibration at 258 cm⁻¹ (kinetic energy 81% Al and 16% Te), 0.45 from that at 306 cm⁻¹ (72% Al, 15% Si and 13% Te) and 0.25 from that at 343 cm⁻¹ (73% Si, 17% Al and 10% Te). The lowest vibration that adds 0.1 or more is at 46 cm⁻¹ (61% Te and 35% Ag), and adds 0.10. The polar vibrations' mean frequency, weighted by what each adds and taken over inverse squares, is 135 cm⁻¹.", "The lowest optical vibration's kinetic energy is 61% Te and 35% Ag, and the highest one's 86% Si."]}, "run_times": {"this_property": ["r²SCAN+rVV10 finite-difference Γ-point phonons with their ground state (7 atoms, 75 k-points): 40 s on 16 vCPUs (AMD EPYC).", "r²SCAN DFPT permittivity and Born charges with their ground state (7 atoms, 75 k-points, further k-points of its own for the field's response): 16 s on 16 vCPUs (AMD EPYC).", "Together these used 15 vCPU-minutes."]}}